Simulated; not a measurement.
{"formula": "C14H12CdN6O6", "space_group": "P2_1/c", "property": "orbital make-up of the electronic states", "method": {"name": "r²SCAN+rVV10, with Löwdin's projections of the states", "program": "our DFT code", "known_error": "In our tests on 61 crystals, our DFT code and VASP agreed within 0.05 eV on a centre and 1 point on a share nine times in ten, but another choice of orbitals often changes a share by 10 to 60% of itself, and typically moves a centre by 0.1 eV, or by 0.3 for an early metal's d and 0.7 for a metal's p."}, "notes": ["Our DFT code projects the states on free atoms' orbitals, made orthogonal by Löwdin's method, and our own script averages over energy, so counts and shares are approximate.", "A shell's centre is the mean energy of the middle 80% of its filled states, over all its element's atoms, and its marks are the means around their 10% and 90% points. Its count includes its share of the bonds, so a formally empty shell has one too.", "What a shell has below the lowest energy that is counted, as in the 2s bands of N, O and F, is left out, so its count can be short.", "In our tests against measurement (in arXiv:1505.05245 and arXiv:2007.11150), r²SCAN put the d states of Zn and Cd 1.6 to 3.2 eV too high.", "Energies are from the valence-band top, and states are counted down to −12 eV, or −17 for Cd 4d. A shell may have gaps between its marks, so its centre is a mean and needn't be a level. Weight in a distant band can pull a mark far out, and the centre too.", "The shares of the highest filled and the lowest empty state are means over any states that are degenerate with them. Those within 0.3 eV can differ, since a flatter band nearby can outweigh that state.", "The rest of the states lies in shells that aren't named, such as most elements' outer s, or in no orbital, as between the atoms. Most metals' empty p shells aren't projected on, so their neighbours' counts and shares take in part of that weight.", "The remaining notes are on the crystal's structure and ground state.", "In a crystal of molecules, the gap in r²SCAN+rVV10 was typically 35 to 45% narrower than by G₀W₀ in our tests."], "values": {"filled_shells": {"Cd 4d": {"electrons_per_atom": 10.0, "centre_eV": -6.9, "lower_mark_eV": -7.6, "upper_mark_eV": -4.8}, "C 2p": {"electrons_per_atom": 2.3, "centre_eV": -5.58, "lower_mark_eV": -9.4, "upper_mark_eV": -2.0}, "O 2p": {"electrons_per_atom": 4.9, "centre_eV": -3.98, "lower_mark_eV": -8.1, "upper_mark_eV": -1.1}, "N 2p": {"electrons_per_atom": 3.3, "centre_eV": -4.83, "lower_mark_eV": -9.6, "upper_mark_eV": -0.8}, "H 1s": {"electrons_per_atom": 0.5, "centre_eV": -6.95, "lower_mark_eV": -9.6, "upper_mark_eV": -4.0}}, "shares_within_0.3_eV_of_the_valence_band_top_percent": {"N 2p": 42, "O 2p": 40, "C 2p": 16, "the rest": 2}, "shares_within_0.3_eV_of_the_conduction_band_bottom_percent": {"C 2p": 65, "N 2p": 26, "O 2p": 5, "the rest": 5}, "shares_of_the_highest_filled_state_percent": {"N 2p": 47, "O 2p": 36, "C 2p": 15, "the rest": 2}, "shares_of_the_lowest_empty_state_percent": {"C 2p": 64, "N 2p": 26, "O 2p": 5, "H 1s": 1, "the rest": 5}}, "structure": {"cell": {"a": 13.205, "b": 5.244, "c": 10.673, "beta": 99.74}, "sites": [["Cd", "2a", 0, 0, 0], ["C", "4e", 0.1972, 0.2441, 0.9445], ["C", "4e", 0.2026, 0.7019, 0.1588], ["C", "4e", 0.235, 0.0443, 0.0363], ["C", "4e", 0.3071, 0.6607, 0.2015], ["C", "4e", 0.3407, 0.0205, 0.0782], ["C", "4e", 0.3771, 0.677, 0.6613], ["C", "4e", 0.4096, 0.2085, 0.0381], ["O", "4e", -0.0142, 0.225, 0.6671], ["O", "4e", 0.0989, 0.231, 0.404], ["O", "4e", 0.4973, 0.7231, 0.4165], ["N", "4e", 0.1672, 0.6126, 0.5784], ["N", "4e", 0.2615, 0.1011, 0.4019], ["N", "4e", 0.3637, 0.1262, 0.4486], ["H", "4e", 0.0493, 0.5608, 0.8546], ["H", "4e", 0.0339, 0.2074, 0.747], ["H", "4e", 0.1452, 0.5825, 0.1913], ["H", "4e", 0.332, 0.5066, 0.2671], ["H", "4e", 0.4091, -0.02, 0.4248], ["H", "4e", 0.4589, 0.6976, 0.6939]], "relaxed_in": "r²SCAN+rVV10", "starting_structure": "a measured one from the Crystallography Open Database"}, "ground_state": {"method": "r²SCAN+rVV10", "program": "our DFT code", "energy_above_hull_meV_per_atom": 206, "magnetic_order": "none"}, "run_times": {"this_property": ["Our DFT code, r²SCAN+rVV10 single point with density of states (78 atoms, 45 k-points, 330-point k-mesh for the density of states): 5.8 min on 16 vCPUs (Intel Xeon)."]}}